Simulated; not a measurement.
{"formula": "TiPd3", "space_group": "P6_3/mmc", "property": "optical response and colour of a metal", "method": {"name": "r²SCAN", "program": "dft", "known_error": "In our tests on 21 metals, its reflectance near 633 nm missed the measured one by 4 percentage points in the median, but by 19 to 28 in copper, TiN and AuAl₂, and in an earlier test by 38 in VN."}, "notes": ["The spectrum is that of independent particles, without local fields or spin–orbit coupling. The free electrons' damping isn't calculated, but taken as 0.1 eV. The transitions between bands are smeared by 0.1 eV, and their lifetimes, which would smooth peaks and dips, are left out.", "A reflectance is a flat surface's at normal incidence, and the colour is that of its mirror reflection in daylight. They and ε are means over polarisations. The film is free-standing and has that mean ε, and the sunlight is AM1.5G. The sphere is far smaller than the wavelength, and a value for a range is a mean over photon energy. The dip is the lowest clear local minimum from 390 to 750 nm, and its place is only rough.", "The lowest plasmon is taken as the first energy at which ε₁ rises through zero with an ε₂ under 2, or under 5 if that zero is sharp. The strongest peak of energy loss can lie far higher. Over 8 eV ε₁ often grazes zero, so the plasmon can be many eV wide, and another zero could have counted. Its energy hasn't been tested against measurement."], "structure": {"cell": {"a": 5.506, "c": 8.993}, "sites": [["Ti", "2a", 0, 0, 0], ["Ti", "2c", "1/3", "2/3", 0.25], ["Pd", "6g", 0.5, 0, 0], ["Pd", "6h", 0.8336, 0.6672, 0.25]], "relaxed_in": "r²SCAN", "starting_structure": "a calculated one from the Materials Project"}, "values": {"unscreened_plasma_energy_of_free_electrons_eV": 2.37, "least_unscreened_plasma_energy_over_polarisations_eV": 2.29, "polarisation_of_plasmon_and_onset": "none, as they are those of the mean ε", "lowest_plasmon_eV": 9.32, "interband_onset_eV": null, "reflectance_percent": {"450 nm": 63, "550 nm": 66, "633 nm": 68, "650 nm": 66}, "permittivity_at_633_nm": {"ε1": 6.3, "ε2": 57}, "dip_in_reflectance": {"wavelength_nm": 470, "reflectance_percent": 62}, "interband_ε2": {"0.5 eV": 11, "0.75 eV": 19, "1 eV": 29, "1.25 eV": 38, "1.5 eV": 49, "2 eV": 55, "3 eV": 26, "5 eV": 6.2}, "colour_CIELAB": {"L*": 85, "a*": 1, "b*": 2, "C*": 3}, "sunlight_absorbed_by_an_opaque_piece_percent": 37, "daylight_through_a_10_nm_film_percent": 9, "width_of_hyperbolic_range_eV": 0.0, "absorption_of_a_small_sphere_in_water_um2_per_um3": {"400 to 700 nm": 7.7, "700 to 1350 nm": 1.8}, "mean_interband_ε2_from_800_to_2500_nm": 30}, "ground_state": {"method": "r²SCAN", "program": "dft", "energy_above_hull_meV_per_atom": 0, "magnetic_order": "none"}, "notes_on_the_results": {"notes": ["The free electrons' plasma energy is 2.37 eV (2.3 across c and 2.5 along c). The mean ε₁ first rises through zero at 0.33 eV, but with an ε₂ of 29 that is too damped to count as a plasmon. The lowest zero that is sharp, or has little loss, is the plasmon at 9.32 eV.", "Up to 8 eV, the mean ε₂ of the transitions between bands has a local peak of 57 at 1.9 eV. It is already over 1 at 0.3 eV, the lowest energy that is looked at, so no onset is given. A clear window, in which it stays under 1 just above the plasmon, is looked for only where the plasmon lies under 5 eV.", "At 633 nm, by axis, ε is 10 + 55i across c and −1.6 + 61i along c. Depending on the polarisation, it reflects 66% across c and 70% along c, a contrast of 4 points.", "The absorption of a small sphere of it in water has no strong, clear peak between 0.5 and 5 eV, but rises to 80 μm² per μm³ by 5 eV. The sphere's plasmon needs ε₁ near −3.5 and a small ε₂.", "From 2.30 eV to 2.40 eV, ε₁ is negative for one polarisation and positive for another, and that is the widest of several such stretches. But to count as hyperbolic it has to be larger in size than ε₂ in both, and no such range is 0.05 eV wide. Within that stretch it comes nearest at 2.36 eV, where ε is −9.4 + 34i across c and 1.0 + 33i along c."]}, "run_times": {"this_property": ["r²SCAN single point with independent-particle optics (16 atoms, 320 k-points, 153 empty bands): 47 min on 4 vCPUs (AMD EPYC)."]}}